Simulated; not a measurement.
{"formula": "Cs2TlVF6", "space_group": "R-3m", "property": "relaxed structure and formation energy", "method": {"name": "r²SCAN+U (U = 1 eV on V)", "program": "our DFT code", "known_error": "On oxides and halides with a U in our tests, it missed measured formation enthalpies by 0.03 eV per atom and volumes by 1% on average. Its competing phases and elements may have used any of our builds. Put on one zero, their energies agreed within 0.13 meV per atom in nine of ten, but about one magnetic run in fifty ended in another state."}, "notes": ["A learned potential took the relaxation's first steps, and DFT finished it. No distortion of lower symmetry was looked for, except any that an order of spins or orbitals brings, so the crystal may be unstable against one.", "The values with spin–orbit coupling rest on a further run, with no atom moved and the spins started along c. All the others leave it out. In our tests on six compounds, our DFT code and VASP differed by 0.01 eV per atom on average in the coupling's effect on the formation energy.", "The hull is built from a list of measured and predicted phases of these elements, in the same method. Most of those were relaxed by a learned potential and then loosely by DFT, which in a few left the potential's cell as it was.", "The energies of the metals with a U, and of O₂, F₂ and Cl₂, each have a shift that is fitted to measured formation enthalpies.", "In our tests on fluorides of Cr and Co, the method favoured the metal's higher valence by about 0.2 eV per metal atom, which bears on the energy above the hull.", "The formation energy is relative to bcc Cs, hcp Tl, V's fitted energy and F₂'s fitted energy.", "Our list of phases has no other structure of this formula, so none was compared.", "In our tests on five chlorides and bromides, the gap in r²SCAN with a U was up to 1.5 eV too narrow. We have tested no fluoride, whose gap may be several eV too narrow.", "r²SCAN+U can choose the wrong magnetic order, or give one to a crystal that really has none.", "With a U, an order of the d orbitals can distort a crystal far more than it really does."], "caution": "Some of these results are doubtful; see the notes after them.", "values": {"formation_energy_eV_per_atom": -2.948, "energy_above_hull_meV_per_atom": 0, "band_gap_eV": 1.87, "gap_is_direct": false, "least_direct_gap_eV": 1.91, "density_g_per_cm3": 5.36, "volume_Å3_per_atom": 19.66, "magnetic_order": "ferromagnetic", "kind_of_order_is_decided_in_this_method": false, "net_moment_μB_per_formula_unit": 2.0, "formation_energy_with_spin_orbit_eV_per_atom": -2.929, "band_gap_with_spin_orbit_eV": 1.86, "dimensions_of_bonding": 3, "is_polar": false, "nearest_neighbours_Å": {"V–F": 1.95, "Tl–F": 2.67, "Cs–F": 3.27}, "neighbours": {"Cs": "12 F (3 at 3.27, 6 at 3.28 and 3 at 3.31 Å) [distorted CsF₁₂ cuboctahedron]", "Tl": "6 F at 2.67 Å [TlF₆ octahedron]", "V": "6 F at 1.95 Å [VF₆ octahedron]", "F": "1 V at 1.95 Å, 1 Tl at 2.67 Å (V–F–Tl 180°) and 4 Cs (1 at 3.27, 2 at 3.28 and 1 at 3.31 Å)"}, "shortest_distances_of_other_pairs_Å": {"Cs–V": 3.99, "Cs–Tl": 4.0}, "lowest_mixture_of_other_formulas": [{"formula": "Cs2VF5", "space_group": "P4/mmm", "share_of_atoms": 0.8, "formation_energy_eV_per_atom": -3.203, "structure_is_by_analogy": true}, {"formula": "TlF", "space_group": "Pbcm", "share_of_atoms": 0.2, "formation_energy_eV_per_atom": -1.893, "structure_is_from": "the Materials Project"}], "energy_above_that_mixture_meV_per_atom": -7}, "measured": ["Measured at an unlisted temperature, in space group Fm-3m: a = 9.234 Å (Alter and Hoppe, Zeitschrift für anorganische und allgemeine Chemie 412, 110, 1975; COD 1534151). The relaxed volume is 0.1% smaller. The relaxed crystal is less symmetric than the measured one: its cell's shape differs by strains of up to 0.4%, and its atoms are displaced by up to 0.02 Å.", "Measured on Cs2TlVF6 (elpasolite, Fm-3m): density 5.38 g/cm³ (powder).", "Measured on Cs2TlVF6 (Fm-3m): volume 19.68 Å³/atom (diffraction)."], "structure": {"cell": {"a": 6.513, "c": 16.058}, "sites": [["Cs", "6c", 0, 0, 0.249], ["Tl", "3a", 0, 0, 0], ["V", "3b", 0, 0, 0.5], ["F", "18h", 0.141, 0.859, 0.5702]], "relaxed_in": "r²SCAN+U (U = 1 eV on V)", "before_relaxation": {"source": "a measured one from the Crystallography Open Database", "space_group": "Fm-3m", "cell": {"a": 9.234}, "sites": [["Cs", "8c", 0.25, 0.25, 0.25], ["Tl", "4a", 0, 0, 0], ["V", "4b", 0.5, 0.5, 0.5], ["F", "24e", 0.29, 0, 0]]}}, "notes_on_the_results": {"notes": ["Another state ties with parallel spins, which are shown by convention.", "The lowest orders that were compared lie within 1 meV per magnetic atom of each other, so in this method the crystal would order only below about 10 K, if at all, unless other pairs of spins couple more strongly.", "The crystal's structure is within 0.1 Å of space group Fm-3m.", "The crystal's relaxation began in space group Fm-3m with 10 atoms in the primitive cell, and didn't keep that symmetry.", "Through its 6 F, Tl shares corners with 6 V. Through its 6 F, V shares corners with 6 Tl. That count leaves out Cs.", "The magnetic order is undecided, since the lowest states are too close to rank with confidence.", "Occupations of the d shells' natural orbitals, out of 1 for each spin, with U = 1 eV on V: V, majority 0.99 × 2, 0.20 × 2, 0.11 and minority 0.18 × 2, 0.09, 0.07 × 2.", "The electrons with a U may settle in several states, and this is the lowest that a search found in this cell. The orbitals with a U have less symmetry than the starting structure, and the atoms were free to follow.", "The band gap is indirect, from the zone-boundary point k = (0, 0.5, 1) to the zone-boundary point k = (0, 0, 1.5). Both edges of the gap belong to the majority spin. The least direct gap within one spin lies at the zone-boundary point k = (0.5, 0, 0.5). Here k is in the reciprocal axes of the conventional cell."]}, "run_times": {"relaxation_and_ground_state": ["Our DFT code, r²SCAN+U single point, 3 runs (10 atoms, 4×4×4 k-mesh): from 5 s (light settings) to 13 s (spin-polarised) on 4 vCPUs (AMD EPYC), summing to 30 s.", "Our DFT code, r²SCAN+U search for the lowest filling of the orbitals, 3 runs (10 atoms, 16 k-points, spin-polarised, light settings): 6 to 50 s each on 4 vCPUs (AMD EPYC), summing to 1.8 min.", "Our DFT code, r²SCAN+U single point, 12 runs (spin-polarised): from 7 s to 19 s (both of those: 10 atoms, 4×4×4 k-mesh) on 4 vCPUs (AMD EPYC), summing to 2.2 min.", "Our DFT code, r²SCAN+U relaxation, 3 runs (10 atoms, 4×4×4 k-mesh, spin-polarised): from 12 s (2 steps) to 21 s (7 steps) on 4 vCPUs (AMD EPYC), summing to 53 s.", "Our DFT code, r²SCAN+U relaxation, 2 runs (spin-polarised, 2 steps): 10 s (10 atoms, 6×6×6 k-mesh) and 24 s (20 atoms, 108 k-points) on 16 vCPUs (AMD EPYC).", "Our DFT code, r²SCAN+U single point with band energies, 2 runs (10 atoms, 6×6×6 k-mesh, spin-polarised): 7 s (bands at 26 k-points) and 9 s (bands at 50 k-points) on 16 vCPUs (AMD EPYC).", "Our DFT code, r²SCAN+U single point with band energies (10 atoms, 3×3×3 k-mesh, bands at 14 k-points, spin-polarised): 11 s on 4 vCPUs (AMD EPYC).", "Our DFT code, r²SCAN+U+SOC single point with band energies (10 atoms, 3×3×3 k-mesh, bands at 14 k-points): 49 s on 4 vCPUs (AMD EPYC).", "Together these used 39 vCPU-minutes."]}}